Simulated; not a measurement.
{"formula": "C22H26O4", "space_group": "P-1", "property": "Bader charges", "method": {"name": "r²SCAN+rVV10, with Bader's analysis of the density", "program": "our DFT code", "known_error": "In our tests on over 100 crystals, our DFT code's and VASP's mean charges of an element differed by 0.01 e in the median, and by about 0.3 e at most, in perchlorates, where our DFT code's match a calculation with all the electrons."}, "notes": ["Sites are numbered by element in the order of the structure's list, and are given only where an element's atoms differ by 0.05 e or more.", "A Bader charge is not an oxidation state: in a salt it's usually smaller, and in an alloy it also counts how the atoms share the space.", "Our own script averages the atoms' charges, and gives any maximum of the density on a bond between two like atoms of a non-metal or metalloid to those atoms.", "The remaining notes are on the crystal's structure and ground state.", "In a crystal of molecules, the gap in r²SCAN+rVV10 was typically 35 to 45% narrower than by G₀W₀ in our tests."], "values": {"mean_charges_e": {"C": 0.17, "H": 0.04, "O": -1.21}, "charges_of_unlike_sites_e": {"C1": -0.04, "C2": -0.04, "C3": -0.03, "C4": 0.04, "C5": -0.07, "C6": 1.57, "C7": 0.0, "C8": 0.03, "C9": -0.01, "C10": 0.01, "C11": 0.43, "H1": 0.12, "H2": -0.01, "H3": 0.03, "H4": 0.07, "H5": 0.06, "H6": 0.02, "H7": 0.09, "H8": 0.01, "H9": 0.0, "H10": 0.11, "H11": -0.01, "H12": 0.01, "H13": 0.03, "O1": -1.24, "O2": -1.17}, "mean_basin_volumes_Å3": {"C": 10.1, "H": 6.7, "O": 15.5}}, "structure": {"cell": {"a": 5.36, "b": 8.087, "c": 11.856, "alpha": 71.17, "beta": 89.95, "gamma": 72.01}, "sites": [["C", "2i", 0.0135, 0.3966, 0.2154], ["C", "2i", 0.0863, 0.7261, 0.6944], ["C", "2i", 0.1502, 0.5024, 0.2332], ["C", "2i", 0.206, 0.1548, 0.6484], ["C", "2i", 0.2223, 0.8238, 0.7241], ["C", "2i", 0.2381, 0.6191, 0.1309], ["C", "2i", 0.3237, 0.044, 0.0798], ["C", "2i", 0.3249, 0.9611, 0.6396], ["C", "2i", 0.352, 0.2846, 0.581], ["C", "2i", 0.4048, 0.1819, 1.0012], ["C", "2i", 0.4187, 0.8647, 0.0782], ["H", "2i", 0.0253, 0.5967, 0.8762], ["H", "2i", -0.0034, 0.21, 0.6137], ["H", "2i", 0.0483, 0.7409, 0.6007], ["H", "2i", 0.185, 0.0747, 0.1426], ["H", "2i", 0.1933, 0.5088, 0.3206], ["H", "2i", 0.2125, 0.1443, 0.7428], ["H", "2i", 0.2582, 0.8031, 0.819], ["H", "2i", 0.2597, 0.4247, 0.5825], ["H", "2i", 0.2903, 0.9662, 0.5473], ["H", "2i", 0.3318, 0.3221, 1.0018], ["H", "2i", 0.3585, 0.2911, 0.4876], ["H", "2i", 0.4447, 0.7637, 0.3777], ["H", "2i", 0.4604, 0.0827, 0.3381], ["O", "2i", 0.2233, 0.621, 0.0284], ["O", "2i", 0.339, 0.734, 0.1649]], "relaxed_in": "r²SCAN+rVV10", "starting_structure": "a measured one from the Crystallography Open Database"}, "ground_state": {"method": "r²SCAN+rVV10", "program": "our DFT code", "energy_above_hull_meV_per_atom": 177, "magnetic_order": "none"}, "notes_on_the_results": {"notes": ["The remaining notes are on the crystal's structure and ground state.", "Its volume ends 7% smaller than in the measured structure from which it began. The calculation leaves out thermal and zero-point expansion."]}, "run_times": {"this_property": ["Our DFT code, r²SCAN+rVV10 single point with Bader charges (52 atoms, 105 k-points): 33 s on 16 vCPUs (AMD EPYC)."]}}